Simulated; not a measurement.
{"formula": "AgIn2Te3At", "space_group": "Cm", "property": "effective masses", "method": {"name": "r²SCAN+rVV10 without spin–orbit coupling or phonons, as the bare bands' conductivity masses, averaged over each edge's carriers at 300 K", "program": "The DFT code and BoltzTraP2 26.3.1", "known_error": "Without spin–orbit coupling, masses in compounds of Tl, Pb, Bi, Po or At can be far off, and in our tests on two lead chalcogenides were about four times the measured ones or more."}, "notes": ["A carrier's mass is the harmonic mean over directions.", "The distance to the next band is the least at one k-point, among the states within 0.1 eV of the edge.", "Spin–orbit coupling on its heavy atoms can change the masses markedly.", "The remaining notes are on the crystal's structure and ground state.", "Nearly all the compounds of At from which the hull is built are copies of like elements' compounds, so a missing competing phase is likelier than usual.", "Spin–orbit coupling, left out unless a result names it, is strong in At. In our r²SCAN tests it raised four astatides' formation energies by 0.2 eV per At atom, lowered KAtF₄'s by as much, and narrowed the astatides' gaps by up to 0.9 eV.", "r²SCAN+rVV10 puts Cu's and Ag's filled d levels too high, so such a compound's gap is typically 0.6 to 1.1 eV too narrow, and can close.", "With spin–orbit coupling a gap in r²SCAN+rVV10 is usually too narrow, so it needn't be nearer the real one than the gap without."], "structure": {"cell": {"a": 14.756, "b": 4.445, "c": 7.917, "beta": 100.05}, "sites": [["Ag", "2a", 0, 0, 0], ["In", "2a", 0.2569, 0, 0.7133], ["In", "2a", 0.5013, 0, 0.4762], ["Te", "2a", 0.4479, 0, 0.7986], ["Te", "2a", 0.6956, 0, 0.4993], ["Te", "2a", 0.9251, 0, 0.2906], ["At", "2a", 0.203, 0, 0.0417]], "relaxed_in": "r²SCAN+rVV10", "starting_structure": "a guess, made by putting other elements into another crystal's structure, with its cell estimated from like compounds, by learned potentials and a fit to DFT's volumes"}, "values": {"electron_mass_mₑ": 0.18, "electron_masses_by_direction_mₑ": {"along b": 0.15, "at 16° from c": 0.18, "at 16° from the normal to the bc plane": 0.24}, "electron_density_of_states_mass_mₑ": 0.17, "effective_density_of_conduction_states_at_300_K_per_cm3": 1.7e+18, "conduction_bottom_at": "Γ", "distance_to_the_next_conduction_band_eV": 0.6, "hole_mass_mₑ": 0.53, "hole_masses_by_direction_mₑ": {"along b": 0.21, "at 3° from the normal to the ab plane": 1.2, "at 3° from a": 16}, "hole_density_of_states_mass_mₑ": 1.4, "effective_density_of_valence_states_at_300_K_per_cm3": 4.3e+19, "valence_top_at": "Γ", "distance_to_the_next_valence_band_eV": 0.17}, "ground_state": {"method": "r²SCAN+rVV10", "program": "dft", "energy_above_hull_meV_per_atom": 17, "magnetic_order": "none"}, "run_times": {"this_property": ["r²SCAN+rVV10 single point with band energies, 5 runs (7 atoms, 96 k-points): from 22 s (bands at 64 k-points) to 73 s (bands at 320 k-points) on 16 vCPUs (Intel Xeon), summing to 4.7 min.", "BoltzTraP2, band interpolation and Boltzmann transport (7 atoms, 4 bands, 525 irreducible k-points): 5 s on 4 vCPUs (Intel Xeon).", "Together these used 75 vCPU-minutes."]}}